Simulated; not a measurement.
{"material": "amorphous SiO₂/largely crystalline HfO₂ with an oxide layer of 75% La and 25% Zr", "family": "dipole layers between amorphous silica and largely crystalline hafnia", "design": {"dopant": "La", "codopant": "Zr", "share": 25}, "added_cations_1e14_per_cm2": {"La": 5.44, "Zr": 1.81}, "method": "Learned potentials made this structure. NEP89 quenched the two films, and PET-MAD relaxed them, and then, with every mass set to 25 u, melted the middle of the stack at 5000 K, held it at 3200 K for 4.5 ps, cooled it to 1400 K in 9 ps and then to 100 K, and relaxed it. r²SCAN at 500 eV (PAW, Γ point, dipole correction) then relaxed it for up to 12 steps, towards 0.12 eV/Å. Atoms tagged 0 stayed where the potentials put them, and those tagged 2 moved as one body. The undoped stacks' and crystalline oxides' values were calculated beforehand in the DFT code, with the same PAW files. A threshold shift is the vacuum step of a blank, which is the same stack with a layer of HfO₂, less this stack's.", "check_against_measurements": "This method missed its check: for six elements, differences between mean shifts were 0.32 V off, where 0.25 was allowed and predicting no change gives 0.44. That supports a large change's direction, and not its size. The other quantities are unchecked. No measured shift was compared for Zr.", "limits": "There is no silicon channel, gate metal or fixed charge, and the layer was put at the interface by hand. The potentials have no explicit long-range electrostatics. PET-MAD's energies favour large dipoles more than r²SCAN's do, so it probably exaggerates differences between layers. The slab's free faces can set its gap. The melt's height is fixed by an assumed volume for each oxide, which the added thickness mostly repeats.", "note": "This is one small glass. Its step scatters from glass to glass by 0.6 to 1.2 V, depending on the layer, so only the mean of many is a prediction. A state's shares are as the DFT code divides it among the atoms, and another division would give other shares.", "zero_of_the_shifts": "The blank only adds HfO₂ to HfO₂, which should shift nothing, yet its vacuum step lies 0.26 ± 0.05 V from that of the stack with no layer, for an unknown cause. So the zero of these shifts is unsure by about that much, and those from the blank were mostly more negative than the measured ones.", "threshold_shift_of_all_cells_V": {"mean": -0.582, "standard_error": 0.071, "cells": 128, "mean_from_the_stack_with_no_layer": -0.317}, "r2SCAN": {"vacuum_step_hafnia_less_silica_eV": -0.884, "slab_gap_eV": 4.344, "highest_filled_state_shares": {"O": 0.94, "Si": 0.0, "Hf": 0.03, "La": 0.03, "Zr": 0.0}, "lowest_empty_state_shares": {"O": 0.39, "Si": 0.0, "Hf": 0.6, "La": 0.0, "Zr": 0.01}, "threshold_shift_V": 0.088, "largest_force_left_eV_per_angstrom": 0.087, "dopants": {"La": {"effective_coordination_number": 5.02, "oxygen_bond_angstrom": 2.418, "share_of_its_oxygens_on_Si": 0.44, "share_of_its_oxygens_on_Hf": 0.48}, "Zr": {"effective_coordination_number": 4.63, "oxygen_bond_angstrom": 2.033, "share_of_its_oxygens_on_Si": 0.11, "share_of_its_oxygens_on_Hf": 0.78}}, "Si_O_Si_bridges": 43, "oxygens_on_one_Si": 10, "O_O_bonds": 0}, "structure_from_the_learned_potentials": {"cell_angstrom": [10.5, 10.5, 29.0], "elements": "O Si O O Si O O O Si O O O Si Si O O Si O O Si Si Si O O O O O O O Si Si O O Si O Si Si O Si O O O O O O O Si O O Si O Si O Si O Si O O O Si O O O Si O O Si Si O O O O O O Hf O O Hf O Hf O Hf O O Hf O O O O O O Hf O O Hf Hf O O Hf O Hf O O O O O O Hf Hf Hf O Hf O Hf Hf O Hf O O O O Hf O O O Hf Hf O O Hf O O O Hf O O Hf O O O Hf O O O La O O La Zr La Zr O La O O La O O O La O O O O O", "tags": "111010011110011110000000011011011100110100001000111110100110100100001011222122221211212122112121111122112111112221121122112212211222121112221221111111111111111111111", "positions_angstrom": [[9.454, 7.916, 12.433], [9.215, 9.502, 12.087], [5.91, 6.055, 9.034], [5.727, 4.44, 7.134], [1.543, 0.055, 13.132], [9.86, 3.636, 5.734], [4.069, 10.345, 7.473], [7.276, 7.879, 10.158], [1.708, 4.329, 11.368], [6.842, 3.806, 9.53], [1.604, 1.407, 13.996], [3.89, 1.062, 5.13], [5.192, 7.603, 5.918], [5.959, 0.918, 10.864], [1.05, 4.894, 9.976], [3.24, 5.787, 8.981], [1.633, 6.202, 9.145], [2.062, 2.992, 5.483], [9.553, 6.292, 5.892], [6.739, 4.906, 8.292], [4.602, 10.347, 5.928], [10.162, 10.208, 6.36], [0.714, 2.523, 7.671], [4.682, 3.587, 5.046], [3.867, 2.398, 7.389], [8.011, 10.112, 12.959], [2.561, 2.951, 11.097], [0.279, 1.008, 5.563], [8.941, 2.369, 8.87], [8.425, 8.628, 9.253], [3.622, 2.554, 5.769], [1.562, 7.47, 10.111], [5.335, 1.865, 12.006], [5.829, 8.213, 10.851], [6.201, 0.14, 6.095], [4.479, 6.776, 8.762], [9.761, 6.843, 13.579], [0.544, 1.508, 10.133], [4.22, 1.172, 8.415], [2.957, 1.023, 9.37], [7.399, 4.626, 5.158], [4.439, 8.884, 5.22], [8.222, 4.952, 7.605], [5.248, 6.187, 5.124], [5.522, 1.274, 9.32], [1.017, 6.368, 7.6], [5.783, 4.693, 5.542], [9.318, 7.638, 8.228], [9.023, 5.415, 13.218], [9.437, 3.933, 12.672], [2.363, 0.34, 11.727], [2.096, 1.465, 10.618], [2.182, 9.21, 13.694], [8.778, 4.847, 6.059], [5.774, 9.833, 11.165], [7.301, 9.563, 6.598], [8.658, 9.953, 5.819], [8.868, 2.933, 13.792], [2.641, 4.34, 14.932], [10.303, 7.266, 6.984], [7.515, 1.457, 10.827], [10.142, 0.188, 7.914], [4.367, 7.405, 7.289], [8.026, 2.812, 10.101], [7.586, 9.566, 8.201], [0.325, 8.695, 6.33], [10.347, 1.604, 8.682], [0.586, 2.57, 6.055], [0.536, 3.923, 12.417], [6.732, 8.081, 6.196], [9.193, 9.487, 10.416], [4.547, 8.037, 9.79], [8.749, 9.469, 21.939], [5.25, 6.746, 22.138], [1.75, 8.221, 23.524], [8.79, 5.455, 18.272], [3.492, 1.825, 23.948], [10.496, 0.384, 22.418], [5.243, 4.217, 21.942], [10.496, 5.633, 22.425], [6.804, 2.916, 19.427], [5.252, 8.22, 23.529], [3.576, 10.324, 20.183], [0.014, 10.305, 12.637], [6.998, 0.382, 22.425], [1.459, 5.244, 18.04], [6.995, 1.822, 23.953], [0.118, 3.002, 19.735], [10.5, 9.516, 23.891], [1.748, 6.746, 22.136], [3.173, 2.366, 16.57], [8.625, 4.014, 19.688], [1.746, 1.497, 22.132], [7.51, 0.356, 15.958], [8.744, 2.969, 23.529], [1.607, 9.49, 19.922], [5.251, 5.22, 18.281], [8.703, 7.977, 18.015], [7.162, 1.545, 17.628], [2.289, 7.875, 19.029], [1.744, 2.968, 23.525], [7.003, 9.516, 23.901], [3.468, 5.299, 20.373], [3.393, 6.632, 15.929], [3.499, 7.076, 23.948], [0.815, 7.526, 16.797], [8.777, 0.129, 18.226], [5.133, 4.054, 19.836], [10.325, 1.454, 18.488], [5.493, 9.543, 19.79], [10.496, 1.822, 23.949], [3.497, 5.633, 22.423], [8.748, 6.747, 22.137], [1.496, 2.679, 15.466], [1.801, 4.287, 19.753], [8.746, 1.499, 22.136], [0.017, 6.725, 18.534], [1.646, 0.53, 18.61], [3.502, 9.519, 23.9], [0.001, 7.074, 23.952], [8.8, 2.791, 17.957], [8.68, 9.272, 19.801], [5.255, 9.467, 21.943], [5.248, 1.495, 22.139], [7.006, 8.124, 19.953], [8.75, 8.22, 23.526], [6.997, 5.632, 22.426], [0.072, 5.487, 20.279], [10.357, 0.191, 20.306], [3.497, 0.383, 22.422], [6.987, 4.265, 23.903], [1.754, 9.468, 21.939], [0.191, 4.33, 15.698], [5.244, 2.97, 23.528], [7.085, 0.14, 20.33], [10.439, 8.21, 19.914], [3.491, 1.1, 18.036], [8.738, 4.219, 21.945], [7.001, 7.072, 23.954], [1.744, 4.217, 21.942], [6.813, 6.625, 18.414], [10.489, 4.264, 23.899], [3.492, 4.268, 23.9], [5.456, 0.591, 18.324], [4.758, 4.55, 15.965], [3.363, 9.893, 16.95], [5.823, 4.093, 13.865], [2.755, 7.72, 12.053], [1.475, 5.916, 15.561], [5.091, 4.401, 11.941], [3.351, 8.025, 17.357], [9.155, 7.186, 15.027], [9.198, 9.247, 16.118], [2.856, 5.305, 11.959], [6.783, 6.13, 16.464], [8.364, 4.644, 15.825], [5.18, 8.087, 18.288], [5.329, 7.213, 12.01], [0.881, 6.62, 13.714], [7.045, 1.51, 13.963], [6.593, 2.872, 16.272], [8.715, 3.718, 11.238], [0.296, 1.491, 16.56], [3.476, 2.884, 19.319], [7.01, 5.374, 20.228]]}, "structure_after_r2SCAN": {"cell_angstrom": [10.5, 10.5, 29.0], "elements": "O Si O O Si O O O Si O O O Si Si O O Si O O Si Si Si O O O O O O O Si Si O O Si O Si Si O Si O O O O O O O Si O O Si O Si O Si O Si O O O Si O O O Si O O Si Si O O O O O O Hf O O Hf O Hf O Hf O O Hf O O O O O O Hf O O Hf Hf O O Hf O Hf O O O O O O Hf Hf Hf O Hf O Hf Hf O Hf O O O O Hf O O O Hf Hf O O Hf O O O Hf O O Hf O O O Hf O O O La O O La Zr La Zr O La O O La O O O La O O O O O", "tags": "111010011110011110000000011011011100110100001000111110100110100100001011222122221211212122112121111122112111112221121122112212211222121112221221111111111111111111111", "positions_angstrom": [[9.559, 7.967, 12.343], [9.236, 9.546, 12.054], [5.912, 6.053, 9.034], [5.727, 4.44, 7.134], [1.562, 0.07, 13.063], [9.86, 3.636, 5.734], [4.069, 10.345, 7.473], [7.301, 7.872, 10.155], [1.757, 4.303, 11.296], [6.839, 3.799, 9.522], [1.748, 1.464, 13.824], [3.89, 1.062, 5.13], [5.192, 7.603, 5.918], [5.958, 0.922, 10.848], [1.061, 4.864, 9.926], [3.249, 5.777, 8.955], [1.642, 6.189, 9.128], [2.062, 2.992, 5.483], [9.553, 6.292, 5.892], [6.739, 4.906, 8.292], [4.602, 10.347, 5.928], [10.162, 10.208, 6.36], [0.714, 2.523, 7.671], [4.682, 3.587, 5.046], [3.867, 2.398, 7.389], [8.018, 10.096, 12.934], [2.608, 2.92, 11.023], [0.279, 1.008, 5.563], [8.909, 2.322, 8.824], [8.435, 8.638, 9.248], [3.622, 2.554, 5.769], [1.567, 7.457, 10.086], [5.287, 1.83, 11.985], [5.854, 8.217, 10.842], [6.201, 0.14, 6.095], [4.479, 6.776, 8.762], [9.884, 6.851, 13.441], [0.536, 1.528, 10.133], [4.22, 1.172, 8.415], [2.932, 0.988, 9.319], [7.399, 4.626, 5.158], [4.439, 8.884, 5.22], [8.222, 4.952, 7.605], [5.248, 6.187, 5.124], [5.524, 1.296, 9.309], [1.017, 6.368, 7.6], [5.783, 4.693, 5.542], [9.318, 7.638, 8.228], [9.134, 5.443, 13.054], [9.512, 3.934, 12.57], [2.359, 0.257, 11.632], [2.099, 1.437, 10.577], [2.138, 9.222, 13.672], [8.778, 4.847, 6.059], [5.804, 9.838, 11.112], [7.301, 9.563, 6.598], [8.658, 9.953, 5.819], [8.917, 2.955, 13.69], [2.833, 4.44, 14.724], [10.303, 7.266, 6.984], [7.502, 1.504, 10.853], [10.142, 0.188, 7.914], [4.367, 7.405, 7.289], [8.04, 2.813, 10.068], [7.586, 9.566, 8.201], [0.325, 8.695, 6.33], [10.347, 1.604, 8.682], [0.586, 2.57, 6.055], [0.618, 3.87, 12.367], [6.732, 8.081, 6.196], [9.19, 9.544, 10.384], [4.564, 8.038, 9.781], [8.963, 9.54, 21.731], [5.464, 6.817, 21.93], [1.965, 8.291, 23.316], [8.996, 5.535, 18.082], [3.706, 1.896, 23.74], [10.711, 0.455, 22.21], [5.457, 4.288, 21.733], [10.711, 5.704, 22.217], [7.01, 2.994, 19.266], [5.466, 8.29, 23.32], [3.778, 10.412, 19.991], [0.002, 10.401, 12.624], [7.212, 0.453, 22.217], [1.666, 5.332, 17.806], [7.21, 1.893, 23.745], [0.352, 3.095, 19.526], [10.714, 9.586, 23.683], [1.962, 6.817, 21.928], [3.38, 2.458, 16.354], [8.845, 4.102, 19.496], [1.961, 1.567, 21.924], [7.63, 0.403, 15.84], [8.958, 3.04, 23.321], [1.824, 9.57, 19.715], [5.424, 5.315, 18.114], [8.885, 8.055, 17.83], [7.358, 1.602, 17.513], [2.517, 7.989, 18.789], [1.958, 3.039, 23.317], [7.217, 9.587, 23.693], [3.676, 5.384, 20.17], [3.569, 6.731, 15.718], [3.714, 7.147, 23.74], [0.981, 7.617, 16.602], [9.007, 0.205, 18.023], [5.331, 4.124, 19.646], [10.54, 1.539, 18.301], [5.69, 9.623, 19.589], [10.71, 1.892, 23.741], [3.712, 5.704, 22.215], [8.963, 6.817, 21.929], [1.698, 2.781, 15.254], [2.018, 4.39, 19.535], [8.961, 1.57, 21.928], [0.198, 6.818, 18.33], [1.856, 0.586, 18.384], [3.716, 9.589, 23.691], [0.215, 7.144, 23.744], [8.994, 2.866, 17.795], [8.884, 9.349, 19.597], [5.469, 9.538, 21.735], [5.462, 1.566, 21.931], [7.208, 8.206, 19.765], [8.965, 8.291, 23.318], [7.211, 5.702, 22.218], [0.287, 5.58, 20.064], [10.574, 0.273, 20.103], [3.711, 0.453, 22.214], [7.202, 4.335, 23.694], [1.968, 9.538, 21.73], [0.38, 4.402, 15.508], [5.458, 3.041, 23.319], [7.297, 0.222, 20.105], [10.651, 8.296, 19.699], [3.684, 1.188, 17.816], [8.952, 4.29, 21.736], [7.216, 7.143, 23.745], [1.958, 4.288, 21.734], [6.991, 6.702, 18.234], [10.704, 4.335, 23.69], [3.707, 4.338, 23.691], [5.631, 0.676, 18.152], [4.929, 4.63, 15.823], [3.608, 10.006, 16.692], [5.959, 4.057, 13.735], [2.794, 7.748, 12.002], [1.647, 5.991, 15.42], [5.096, 4.356, 11.86], [3.579, 8.143, 17.12], [9.308, 7.171, 14.904], [9.313, 9.295, 15.888], [2.901, 5.304, 11.838], [6.956, 6.165, 16.3], [8.541, 4.659, 15.689], [5.394, 8.182, 18.075], [5.336, 7.244, 12.009], [1.002, 6.623, 13.545], [7.029, 1.568, 13.92], [6.741, 2.914, 16.163], [8.817, 3.727, 11.125], [0.529, 1.639, 16.397], [3.67, 2.981, 19.092], [7.217, 5.453, 20.028]]}, "run_times": ["melt and quench of 2 cells with the learned potential PET-MAD, 64 runs (165 atoms): 2,070 to 5,464 s each on 4 vCPUs (AMD EPYC, Intel Xeon).", "r²SCAN relaxation, 128 runs (165 atoms): 116 to 907 s each on 16 vCPUs (AMD EPYC, Intel Xeon).", "HSE06 single point, 4 runs (165 atoms): 551 to 879 s each on 16 vCPUs (AMD EPYC, Intel Xeon)."]}